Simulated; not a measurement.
{"formula": "K2Pb2O3", "space_group": "I2_13", "property": "Raman spectrum", "method": {"name": "harmonic modes at Γ, from force constants, Born charges and Raman tensors by perturbation theory in r²SCAN, with Placzek's formula for a powder's areas at 532 nm and 300 K, off resonance", "program": "The DFT code, with our own scripts for the modes, their symmetries and their areas", "known_error": "In our tests on 40 insulators, half of 110 measured Raman lines were met within 1.4%, and nine in ten within 7%; the line of largest area was the one that is measured strongest in 8 of 10 crystals (whose spectra we took from memory), and no efficiency was set against a measured one."}, "notes": ["Strongest means of largest area. Widths aren't calculated, and a narrow line may stand taller.", "Only a few kinds of bond are examined in naming a mode's motion, so it may also stretch others.", "The vibrations are calculated without spin–orbit coupling, which can shift them with such heavy atoms.", "Stability away from Γ wasn't calculated.", "The remaining notes are on the crystal's structure and ground state.", "The gap in r²SCAN is typically 20 to 30% too narrow, by our tests.", "With spin–orbit coupling a gap in r²SCAN is usually too narrow, so it needn't be nearer the real one than the gap without."], "caution": "Some of these results are doubtful; see the notes after them.", "values": {"lines_allowed_by_symmetry": 16, "strongest_line_cm-1": 199, "strongest_line_percent_of_area": 25, "strongest_line_efficiency_1e-9_per_cm_per_sr": 730, "total_efficiency_1e-9_per_cm_per_sr": 2900, "lines": [{"frequency_cm-1": 56, "symmetry": "T", "area_percent_of_strongest": 3, "kinetic_energy_and_motion": "Pb 93%"}, {"frequency_cm-1": 88, "symmetry": "T", "area_percent_of_strongest": 3, "kinetic_energy_and_motion": "Pb 47%, O 27%, K 26%"}, {"frequency_cm-1": 98, "symmetry": "E", "area_percent_of_strongest": 94, "kinetic_energy_and_motion": "Pb 62%, K 33%"}, {"frequency_cm-1": 105, "symmetry": "A", "area_percent_of_strongest": 28, "kinetic_energy_and_motion": "K 53%, Pb 46%"}, {"frequency_cm-1": 112, "symmetry": "T", "area_percent_of_strongest": "<1", "kinetic_energy_and_motion": "K 89%"}, {"frequency_cm-1": 124, "symmetry": "T", "area_percent_of_strongest": "<1", "kinetic_energy_and_motion": "K 72%, Pb 19%"}, {"frequency_cm-1": 143, "symmetry": "T", "area_percent_of_strongest": "<1", "kinetic_energy_and_motion": "O 53%, K 46%"}, {"frequency_cm-1": 158, "symmetry": "A", "area_percent_of_strongest": 74, "kinetic_energy_and_motion": "Pb 43%, K 42%"}, {"frequency_cm-1": 161, "symmetry": "E", "area_percent_of_strongest": 90, "kinetic_energy_and_motion": "K 63%, Pb 27%"}, {"frequency_cm-1": 167, "symmetry": "T", "area_percent_of_strongest": "<1", "kinetic_energy_and_motion": "Pb 46%, K 44%"}, {"frequency_cm-1": 188, "symmetry": "T", "area_percent_of_strongest": "<1", "kinetic_energy_and_motion": "O 90%"}, {"frequency_cm-1": 199, "symmetry": "E", "area_percent_of_strongest": 100, "kinetic_energy_and_motion": "O 85%"}, {"frequency_cm-1": 220, "symmetry": "A", "area_percent_of_strongest": "<1", "kinetic_energy_and_motion": "O 84%"}, {"frequency_cm-1": 270, "symmetry": "T", "area_percent_of_strongest": 1, "kinetic_energy_and_motion": "O 97%"}, {"frequency_cm-1": 435, "symmetry": "T", "area_percent_of_strongest": 2, "kinetic_energy_and_motion": "O 96%; stretches Pb–O"}, {"frequency_cm-1": 571, "symmetry": "T", "area_percent_of_strongest": "<1", "kinetic_energy_and_motion": "O 97%; stretches Pb–O"}], "optical_modes_by_where_symmetry_allows_them": {"Raman": "3A + 3E", "Raman and infrared": "10T"}, "mean_electronic_permittivity": 4.68}, "structure": {"cell": {"a": 8.45}, "sites": [["K", "8a", 0.0239, 0.0239, 0.0239], ["Pb", "8a", 0.2567, 0.2567, 0.2567], ["O", "12b", 0.2858, 0, 0.25]], "relaxed_in": "r²SCAN", "starting_structure": "a measured one from the Crystallography Open Database"}, "ground_state": {"method": "r²SCAN", "program": "dft", "energy_above_hull_meV_per_atom": 0, "magnetic_order": "none"}, "notes_on_the_results": {"notes": ["The line at 98 cm⁻¹ is 94% as strong as the strongest, so a small error could make them change places.", "With a least direct gap of only 2.09 eV in r²SCAN, the Raman strengths are rough, and in our test a gap of 1.2 eV gave ZnO the wrong strongest line. They grow fast as a gap narrows, so any error in the gap shows in them, and a laser of 2.33 eV that is near the real gap, or above it, gives other strengths, by resonance.", "Polar modes are given at their transverse frequencies, with only the Raman area that is scattered within about 15 cm⁻¹ of those. Their longitudinal and oblique waves scatter at other frequencies, up to 619 cm⁻¹, and are left out of the lines, the total and the shares.", "The remaining notes are on the crystal's structure and ground state.", "Learned potentials relaxed some other structures of this formula and put them higher, and DFT didn't calculate them, so one may still be lower."]}, "run_times": {"this_property": ["r²SCAN DFPT Γ-point phonons, permittivity and Born charges with their ground state (14 atoms, 4×4×4 k-mesh, further k-points of its own for the field's response): 52 s on 16 vCPUs (AMD EPYC).", "r²SCAN DFPT Raman tensors and χ⁽²⁾ with their ground state (14 atoms, 4×4×4 k-mesh, 6×6×6 k-mesh for the density and further k-points of its own for the field's response): 3.2 min on 16 vCPUs (AMD EPYC).", "Together these used 65 vCPU-minutes."]}}